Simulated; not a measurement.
{"subject": "A step of wet etching: the Si–O bond of Si(OSiH₃)₂(SiH₃)–OSiH₃, attacked in water by H₃O⁺ (hydrolysis), with 3 further water molecules", "context": "The cluster is a free molecule that stands for one site of silicon's native oxide, with no lattice to hold it. The etchant is met in acid baths. Clusters and etchants are crossed systematically, so this needn't be a workable etch, and one step's rate isn't a film's etch rate.", "cluster_smiles": "[SiH3]O[Si:1]([SiH3])(O[SiH3])[O:2][SiH3]", "etchant_smiles": "[OH3+:3]", "numbered_atoms": "1 is the centre, 2 leaves it, and 3 or an atom like it attacks. Protons on N, O, S and halogens are free to move, so the names are of the starting forms.", "total_charge": 1, "method": {"search": "A learned potential (OrbMol-v2), with a correction for the solvent that we fitted to DFT, searched at random for the complexes, intermediates and saddles, with protons passing directly or by way of the other molecules. It kept only paths on which the named etchant breaks the named bond, though a water may bind the centre too, and which leave the cluster's other bonds whole. So an attack by another of the molecules, on another bond or on a capping group may be faster. Most of that search ran on a quicker network that we taught to copy the potential, which then refined the lowest. All structures are closed shells, so no path by way of radicals, or of the solid's own electrons and holes, was searched.", "structures_and_vibrations": "B3LYP-D4 in PySCF, in a C-PCM continuum of water with SMD's radii (but at least 2 Å for metals), then converged the lowest candidates, followed each saddle downhill to both its ends by relaxations in short steps, and gave the vibrations, by differences of its forces. Its basis is def2-SVP on H to F, and def2-TZVP on heavier atoms without the main groups' f functions, with diffuse functions on N, chalcogens and halogens. Every structure, vibration and energy here is from DFT or beyond. ", "energies": "Final energies are single points by PySCF, in the def2-TZVPD basis with density fitting, in SMD's continuum of water at 25 °C, with SMD18's radii for Br and I and at least 2 Å for each metal. Elements past Kr have def2's scalar-relativistic core potentials, and there is no other relativity, no spin–orbit coupling and no counterpoise correction. The second continuum is C-PCM, with 1.2 times the van der Waals radii (1.32 Å for H, and at least 2.4 Å for metals) and no surface tensions. The values in a vacuum are on the same structures. There most ions with two or more negative charges don't bind their last electrons, which only the basis holds in. CCSD(T) is a composite estimate of its basis limit in a vacuum, with ωB97M-V's solvation energy added: Hartree–Fock in quadruple zeta, MP2's correlation extrapolated from triple and quadruple zeta (both by PySCF), and Psi4's DLPNO-CCSD(T) less its local MP2 in triple zeta, with its normal cut-offs, but for a tight one on pairs and looser ones on triples. The bases are jun-cc-pV(n+d)Z for H, B to F and Al to Cl, cc-pwCVnZ for the d block, and aug-cc-pwCVnZ less its highest diffuse shell for the heavier p block, with core potentials from Cu on. The d block's outer cores and the heavier p block's d shells are correlated, and other cores are frozen. On 14 small reactions of ours, the local approximation was 0.014 eV (0.6% of their mean size) from canonical CCSD(T) on average, and at most 0.04 eV (3%), and bound every complex a little too weakly.", "charges_and_bond_orders": "Charges, Wiberg's bond orders (both in intrinsic atomic orbitals) and frontier levels are ωB97M-V's in SMD. Atoms are numbered by their lines in that point's own structure, and angles are in degrees.", "free_energies": "A free energy adds to each method's energy the zero-point and thermal terms of a rigid rotor and harmonic oscillator, with Grimme's free-rotor entropy for soft modes, at 1 mol/L. Each state is the lowest arrangement that was found for it, with no symmetry number or entropy of conformers, so values are for one bond. Changes of conformer and of hydrogen bonds, the moves of protons away from an intermediate's centre or within the reactants' and products' complexes, and a metal's uptake of water are all taken to be fast.", "barriers_and_rates": "The barrier is the largest rise in free energy along the path, from the separate reactants, their complex, or any intermediate that is reached before that rise's top. B3LYP-D4, with estimated thermal terms, judges which minima off the path are so reached. But where such a minimum seemed deep enough to raise the barrier, and its way in lay within about 30 kJ/mol of that top, ωB97M-V at 25 °C settles it for all methods. Every method's barrier is along the path that is lowest by ωB97M-V, which needn't be its own lowest. Rates are Eyring's, with no tunnelling or recrossing. The continuum is that of pure water at 25 °C at every temperature, which is a rough stand-in for a hot or concentrated bath, and its own entropy is counted in the energy. Bringing molecules together costs a gas's entropy here, so a barrier from the separate reactants probably grows too fast with temperature, by roughly 15 kJ/mol in 100 K, and these rates give no reliable activation energy."}, "known_errors": "These calculations missed their check against measurements, in every method. On 31 measured rates of molecules in water, ωB97M-V's barriers are 13 kJ/mol (17%) off on average, which is over a hundredfold in rate. It orders 49 of 53 clearly different pairs of molecules' rates rightly, but its differences are about as far off as the measured ones are large. Against 19 etch rates of Si, Ge and their compounds, each taken as one site's barrier, it's 27 kJ/mol (30%) off, and orders only 16 of 21 clear pairs rightly, so it doesn't predict selectivities. Its 22 activation energies are 30 kJ/mol (51%) too low on average. No molecule tested an oxidation, fluoride's attack on Si, or any bond of Si or Ge but Si–O, and nothing tested HfO₂, ZrO₂, a low-k film or any III–V compound but AlN. For Si–O bonds, ωB97M-V's barriers are 13 kJ/mol (19%) too high on average for four methylsiloxanes with H₃O⁺ and OH⁻, but 30 (30%) too low against six etch rates of silica. H₃O⁺ has to stay beside the bond, and one of its own few waters attacks, so its barrier is probably higher than in a bath. Water's own path also runs in such a bath, so a barrier above water's doesn't mean that this etchant slows the step. In our own tests, three new searches in place of the one, with an earlier and less thorough way of following them up, moved 102 barriers by 4 kJ/mol (6%) on average, 13 of them by over 10, and by at most 26. Converging and vibrating the structures again in a triple-zeta basis on every atom moved 21 smaller cases' barriers by 1.2 kJ/mol (1.4%) on average, and by at most 4. The forces leave out the grid's response. Adding it, on a finer grid, moved 34 structures' free energies by 0.3 kJ/mol on average (0.4% of a typical barrier), and by at most 3.", "separate_reactants": {"about": "The zero of every level is the cluster alone at 1 mol/L, and the etchant together with its waters at 1 mol/L, each in the continuum.", "cluster": {"centre": "Si3", "centre's_charge": 1.52, "centre's_neighbours": [{"atoms": "Si3–O7", "group": "O(Si), which leaves", "length_ang": 1.635, "bond_order": 0.73, "charge": -1.01, "hydrogen_bonds_accepted": 0}, {"atoms": "Si3–O2", "group": "O(Si)", "length_ang": 1.635, "bond_order": 0.73, "charge": -1.01, "hydrogen_bonds_accepted": 0, "angle_from_the_leaving_atom": 109}, {"atoms": "Si3–Si4", "group": "SiH₃", "length_ang": 2.328, "bond_order": 0.92, "charge": 0.35, "angle_from_the_leaving_atom": 110}, {"atoms": "Si3–O5", "group": "O(Si)", "length_ang": 1.635, "bond_order": 0.73, "charge": -1.01, "hydrogen_bonds_accepted": 0, "angle_from_the_leaving_atom": 109}], "highest_filled_eV": -10.285, "lowest_empty_eV": 0.799, "imaginary_modes_counted_as_real_per_cm": ["11i"]}, "etchant_with_its_waters": {"molecules": "H₃O⁺ + 3 H₂O", "highest_filled_eV": -12.24, "imaginary_modes_counted_as_real_per_cm": ["30i"]}}, "mechanism": "associative: the centre takes a new group, and the bond breaks afterwards", "lowest_path_found": [{"point": "the reactants' complex", "molecules": "Si₅H₁₂O₃ + H₃O⁺ + 3 H₂O", "energy_without_thermal_terms_by_ωB97M-V_kJ_per_mol": -28.6, "centre": "Si3", "centre's_charge": 1.51, "centre's_neighbours": [{"atoms": "Si3–O7", "group": "O(Si), which leaves", "length_ang": 1.641, "bond_order": 0.72, "charge": -1.0, "hydrogen_bonds_accepted": 1}, {"atoms": "Si3–O2", "group": "O(Si)", "length_ang": 1.641, "bond_order": 0.72, "charge": -1.0, "hydrogen_bonds_accepted": 1, "angle_from_the_leaving_atom": 107}, {"atoms": "Si3–Si4", "group": "SiH₃", "length_ang": 2.339, "bond_order": 0.9, "charge": 0.32, "angle_from_the_leaving_atom": 112}, {"atoms": "Si3–O5", "group": "O(Si)", "length_ang": 1.641, "bond_order": 0.72, "charge": -1.0, "hydrogen_bonds_accepted": 1, "angle_from_the_leaving_atom": 107}]}, {"point": "saddle 1", "what": "Between the two ends of its descents, Si3–O11 forms and H27 moves from O12 to O7.", "unstable_mode_per_cm": "206i", "that_mode_mostly_changes": ["O12–H27", "O7–H27"], "free_energy_at_25_C_kJ_per_mol": {"ωB97M-V": 91.9, "PBE0-D3(BJ)": 91.9, "r²SCAN-D4": 91.8, "LC-ωPBE-D3(BJ)": 89.0, "ωB97M-V in C-PCM": 96.0}, "energy_without_thermal_terms_by_ωB97M-V_kJ_per_mol": 24.9, "note": "By ωB97M-V, with the thermal terms, it lies under a neighbouring minimum, and so is no barrier from that side.", "centre": "Si3", "centre's_charge": 1.46, "centre's_neighbours": [{"atoms": "Si3–O7", "group": "OH(Si), which leaves", "length_ang": 1.844, "bond_order": 0.44, "charge": -0.88, "hydrogen_bonds_accepted": 0}, {"atoms": "Si3–O2", "group": "O(Si)", "length_ang": 1.639, "bond_order": 0.72, "charge": -0.99, "hydrogen_bonds_accepted": 0, "angle_from_the_leaving_atom": 90}, {"atoms": "Si3–Si4", "group": "SiH₃", "length_ang": 2.336, "bond_order": 0.92, "charge": 0.35, "angle_from_the_leaving_atom": 96}, {"atoms": "Si3–O5", "group": "O(Si)", "length_ang": 1.642, "bond_order": 0.73, "charge": -1.0, "hydrogen_bonds_accepted": 0, "angle_from_the_leaving_atom": 94}, {"atoms": "Si3–O11", "group": "OH₂", "length_ang": 2.043, "bond_order": 0.32, "charge": -0.7, "hydrogen_bonds_accepted": 0, "angle_from_the_leaving_atom": 176}], "other_changing_bonds": [{"atoms": "O7–H27", "length_ang": 1.128, "bond_order": 0.49}, {"atoms": "O12–H27", "length_ang": 1.308, "bond_order": 0.33}], "other_imaginary_modes_counted_as_real_per_cm": ["75i", "10i"]}, {"point": "intermediate 1", "what": "an adduct", "molecules": "Si₅H₁₅O₄⁺ + 3 H₂O", "free_energy_at_25_C_kJ_per_mol": {"ωB97M-V": 94.5, "PBE0-D3(BJ)": 96.5, "r²SCAN-D4": 96.5, "LC-ωPBE-D3(BJ)": 92.7, "ωB97M-V in C-PCM": 94.5}, "energy_without_thermal_terms_by_ωB97M-V_kJ_per_mol": 25.2, "centre": "Si3", "centre's_charge": 1.46, "centre's_neighbours": [{"atoms": "Si3–O7", "group": "OH(Si), which leaves", "length_ang": 1.903, "bond_order": 0.4, "charge": -0.85, "hydrogen_bonds_accepted": 0}, {"atoms": "Si3–O2", "group": "O(Si)", "length_ang": 1.639, "bond_order": 0.72, "charge": -0.99, "hydrogen_bonds_accepted": 0, "angle_from_the_leaving_atom": 87}, {"atoms": "Si3–Si4", "group": "SiH₃", "length_ang": 2.338, "bond_order": 0.92, "charge": 0.36, "angle_from_the_leaving_atom": 90}, {"atoms": "Si3–O5", "group": "O(Si)", "length_ang": 1.645, "bond_order": 0.72, "charge": -1.0, "hydrogen_bonds_accepted": 1, "angle_from_the_leaving_atom": 92}, {"atoms": "Si3–O11", "group": "OH₂", "length_ang": 1.956, "bond_order": 0.37, "charge": -0.7, "hydrogen_bonds_accepted": 0, "angle_from_the_leaving_atom": 176}], "imaginary_modes_counted_as_real_per_cm": ["20i"]}, {"point": "saddle 2", "what": "Between the two ends of its descents, Si3–O7 breaks and H30 moves from O11 to O12.", "unstable_mode_per_cm": "235i", "that_mode_mostly_changes": ["O12–H30", "O11–H30"], "free_energy_at_25_C_kJ_per_mol": {"ωB97M-V": 96.9, "PBE0-D3(BJ)": 98.4, "r²SCAN-D4": 96.9, "LC-ωPBE-D3(BJ)": 96.0, "ωB97M-V in C-PCM": 97.2}, "energy_without_thermal_terms_by_ωB97M-V_kJ_per_mol": 30.0, "centre": "Si3", "centre's_charge": 1.47, "centre's_neighbours": [{"atoms": "Si3–O7", "group": "OH(Si), which leaves", "length_ang": 2.21, "bond_order": 0.23, "charge": -0.86, "hydrogen_bonds_accepted": 0}, {"atoms": "Si3–O2", "group": "O(Si)", "length_ang": 1.63, "bond_order": 0.74, "charge": -0.99, "hydrogen_bonds_accepted": 0, "angle_from_the_leaving_atom": 83}, {"atoms": "Si3–Si4", "group": "SiH₃", "length_ang": 2.327, "bond_order": 0.92, "charge": 0.37, "angle_from_the_leaving_atom": 80}, {"atoms": "Si3–O5", "group": "O(Si)", "length_ang": 1.638, "bond_order": 0.73, "charge": -1.0, "hydrogen_bonds_accepted": 1, "angle_from_the_leaving_atom": 85}, {"atoms": "Si3–O11", "group": "OH₂", "length_ang": 1.8, "bond_order": 0.49, "charge": -0.74, "hydrogen_bonds_accepted": 0, "angle_from_the_leaving_atom": 178}], "other_changing_bonds": [{"atoms": "O11–H30", "length_ang": 1.133, "bond_order": 0.49}, {"atoms": "O12–H30", "length_ang": 1.298, "bond_order": 0.34}]}, {"point": "the products' complex", "molecules": "Si₄H₁₀O₃ + SiH₄O + H₃O⁺ + 2 H₂O", "energy_without_thermal_terms_by_ωB97M-V_kJ_per_mol": -18.8, "centre": "Si3", "centre's_charge": 1.52, "centre's_neighbours": [{"atoms": "Si3–O7", "group": "OH(Si), which leaves", "length_ang": 3.659, "bond_order": 0, "charge": -0.89, "hydrogen_bonds_accepted": 1}, {"atoms": "Si3–O2", "group": "O(Si)", "length_ang": 1.632, "bond_order": 0.73, "charge": -1.01, "hydrogen_bonds_accepted": 0}, {"atoms": "Si3–Si4", "group": "SiH₃", "length_ang": 2.334, "bond_order": 0.91, "charge": 0.33}, {"atoms": "Si3–O5", "group": "O(Si)", "length_ang": 1.627, "bond_order": 0.74, "charge": -1.01, "hydrogen_bonds_accepted": 0}, {"atoms": "Si3–O12", "group": "OH", "length_ang": 1.658, "bond_order": 0.71, "charge": -0.87, "hydrogen_bonds_accepted": 1}]}], "barrier": {"range_over_the_methods_kJ_per_mol": 2.4, "that_range_as_percent_of_ωB97M-V's_barrier": 2, "by_ωB97M-V_it_runs": "from the separate reactants to saddle 2", "its_parts_by_ωB97M-V_kJ_per_mol": {"energy_in_a_vacuum": -12.6, "the_continuum": 42.6, "zero_point_energy": 4.3, "thermal_enthalpy": -3.5, "minus_T_times_entropy": 66.1}, "the_same_rise_by_the_structures'_B3LYP-D4_kJ_per_mol": 100.7}, "rates": [{"celsius": 25, "barrier_by_ωB97M-V_kJ_per_mol": 96.9, "log10_of_the_rate_per_second_with_1_mol_per_L_of_etchant": {"ωB97M-V": -4.2, "PBE0-D3(BJ)": -4.4, "r²SCAN-D4": -4.2, "LC-ωPBE-D3(BJ)": -4.0, "ωB97M-V in C-PCM": -4.2}, "log10_of_the_dilute_rate_constant_from_the_separate_reactants_by_ωB97M-V_L_per_mol_s": -4.2}, {"celsius": 80, "barrier_by_ωB97M-V_kJ_per_mol": 108.6, "log10_of_the_rate_per_second_with_1_mol_per_L_of_etchant": {"ωB97M-V": -3.2, "PBE0-D3(BJ)": -3.4, "r²SCAN-D4": -3.2, "LC-ωPBE-D3(BJ)": -3.1, "ωB97M-V in C-PCM": -3.2}}, {"celsius": 160, "barrier_by_ωB97M-V_kJ_per_mol": 125.3, "log10_of_the_rate_per_second_with_1_mol_per_L_of_etchant": {"ωB97M-V": -2.2, "PBE0-D3(BJ)": -2.3, "r²SCAN-D4": -2.2, "LC-ωPBE-D3(BJ)": -2.0, "ωB97M-V in C-PCM": -2.2}}], "another_path": {"mechanism": "direct: no adduct of the new group was found to lie on the path", "points": ["the reactants' complex", {"point": "saddle 3", "what": "Between the two ends of its descents, Si3–O11 forms, Si3–O7 breaks and H27 moves from O12 to O7.", "unstable_mode_per_cm": "104i", "that_mode_mostly_changes": ["Si3–O11", "O7–H27"], "free_energy_at_25_C_kJ_per_mol": {"ωB97M-V": 99.9, "PBE0-D3(BJ)": 103.7, "r²SCAN-D4": 104.3, "LC-ωPBE-D3(BJ)": 100.3, "ωB97M-V in C-PCM": 114.4}, "energy_without_thermal_terms_by_ωB97M-V_kJ_per_mol": 33.1, "centre": "Si3", "centre's_charge": 1.47, "centre's_neighbours": [{"atoms": "Si3–O7", "group": "O(Si), which leaves", "length_ang": 1.762, "bond_order": 0.53, "charge": -0.94, "hydrogen_bonds_accepted": 1}, {"atoms": "Si3–O2", "group": "O(Si)", "length_ang": 1.636, "bond_order": 0.72, "charge": -0.99, "hydrogen_bonds_accepted": 0, "angle_from_the_leaving_atom": 95}, {"atoms": "Si3–Si4", "group": "SiH₃", "length_ang": 2.328, "bond_order": 0.92, "charge": 0.37, "angle_from_the_leaving_atom": 101}, {"atoms": "Si3–O5", "group": "O(Si)", "length_ang": 1.633, "bond_order": 0.74, "charge": -1.0, "hydrogen_bonds_accepted": 0, "angle_from_the_leaving_atom": 99}, {"atoms": "Si3–O11", "group": "OH₂", "length_ang": 2.313, "bond_order": 0.2, "charge": -0.75, "hydrogen_bonds_accepted": 0, "angle_from_the_leaving_atom": 179}], "other_changing_bonds": [{"atoms": "O7–H27", "length_ang": 1.331, "bond_order": 0.3}, {"atoms": "O12–H27", "length_ang": 1.113, "bond_order": 0.52}], "other_imaginary_modes_counted_as_real_per_cm": ["61i"]}, "the products' complex"], "barrier_at_25_C_kJ_per_mol": {"ωB97M-V": 99.9, "PBE0-D3(BJ)": 103.7, "r²SCAN-D4": 104.3, "LC-ωPBE-D3(BJ)": 100.3, "ωB97M-V in C-PCM": 114.4}}, "net_reaction": {"about": "That bond's reaction with the neutral reagent, between separate molecules in the continuum with no explicit water, each at 1 mol/L but for water, which is pure. Against eight measured equilibria, ωB97M-V's net reactions are 28 kJ/mol (109%) too favourable for the four in which HF replaces a borate's OH, and 6 (47%) off on average for the rest.", "smiles": "O + [SiH3]O[Si]([SiH3])(O[SiH3])O[SiH3] >> O[SiH3] + O[Si]([SiH3])(O[SiH3])O[SiH3]", "free_energy_at_25_C_kJ_per_mol": {"ωB97M-V": 8.2, "PBE0-D3(BJ)": 9.0, "r²SCAN-D4": 6.1, "LC-ωPBE-D3(BJ)": 11.7, "CCSD(T)": 10.2, "ωB97M-V in C-PCM": 8.4}, "energy_without_thermal_terms_by_ωB97M-V_kJ_per_mol": 21.7}, "other_saddles_or_held_points": {"about": "These are the structures' own B3LYP-D4 energies, with no thermal terms, above the reactants' complex. None is on the paths above.", "list": [{"between": ["the reactants' complex", "an adduct"], "is_a_saddle": true, "energy_kJ_per_mol": 72.5, "changing_bonds_ang": ["Si–O 2.01", "O–H 1.14", "O–H 1.29"]}, {"between": ["an adduct", "an adduct"], "is_a_saddle": true, "energy_kJ_per_mol": 88.8, "changing_bonds_ang": ["O–H 1.21", "O–H 1.20"]}, {"between": ["the products' complex", "an adduct"], "is_a_saddle": true, "energy_kJ_per_mol": 89.1, "changing_bonds_ang": ["Si–O 1.89", "O–H 1.22", "O–H 1.20"]}, {"between": ["intermediate 1", "an adduct"], "is_a_saddle": true, "energy_kJ_per_mol": 92.1, "changing_bonds_ang": ["Si–O 1.88", "O–H 1.18", "O–H 1.24"]}]}, "starts_in_the_search": 9384, "series": ["Si(OSiH₃)₂R–OSiH₃, in which what changes is the group R on the centre", "Si(OSiH₃)₂(SiH₃)–OSiH₃ with each etchant"], "structures_ang": {"the separate cluster": ["Si -0.172 -2.527 1.183", "O -0.719 -0.987 0.946", "Si -0.663 0.333 -0.017", "Si -2.732 1.400 -0.045", "O -0.246 -0.140 -1.525", "Si 0.985 -0.308 -2.612", "O 0.492 1.341 0.549", "Si 1.853 1.470 1.474", "H -1.317 -3.462 1.093", "H 0.439 -2.609 2.529", "H 0.837 -2.865 0.150", "H -2.665 2.615 -0.897", "H -3.118 1.797 1.334", "H -3.767 0.484 -0.592", "H 2.266 0.104 -1.988", "H 0.702 0.543 -3.791", "H 1.062 -1.728 -3.026", "H 2.901 2.148 0.678", "H 2.318 0.120 1.874", "H 1.544 2.272 2.681"], "the reactants' complex": ["Si 2.457 1.436 -1.375", "O 1.162 1.047 -0.398", "Si -0.471 0.897 -0.467", "Si -1.480 2.768 -1.444", "O -0.791 -0.477 -1.305", "Si -2.082 -1.319 -1.943", "O -0.996 0.655 1.068", "Si -1.159 1.472 2.513", "O 1.597 -2.121 -1.267", "O -1.296 -2.202 1.442", "O 1.257 -2.427 1.261", "O 2.015 -0.126 2.114", "H 3.663 0.871 -0.736", "H 2.558 2.910 -1.468", "H 2.248 0.856 -2.721", "H -1.452 3.900 -0.483", "H -2.888 2.440 -1.787", "H -0.741 3.142 -2.676", "H -1.659 -2.730 -2.064", "H -2.404 -0.757 -3.274", "H -3.248 -1.189 -1.042", "H -2.448 2.200 2.501", "H -0.039 2.426 2.669", "H -1.146 0.458 3.588", "H 1.427 -2.380 0.251", "H 0.803 -1.590 -1.474", "H 1.524 -2.920 -1.813", "H -1.682 -2.456 2.295", "H -1.391 -1.231 1.389", "H 0.239 -2.398 1.378", "H 2.963 -0.032 2.301", "H 1.611 -1.544 1.646", "H 1.849 0.419 1.320"], "saddle 1": ["Si 2.543 1.073 1.728", "O 1.383 0.112 1.049", "Si 0.215 0.004 -0.096", "Si 0.430 -1.453 -1.910", "O -0.996 1.112 -0.110", "Si -1.871 2.070 0.915", "O -0.713 -1.176 0.974", "Si -0.186 -1.798 2.458", "O 3.634 0.830 -2.157", "O -3.204 -0.128 -1.933", "O 1.276 1.388 -1.161", "O -2.954 -1.712 0.185", "H 2.908 0.456 3.022", "H 3.733 1.137 0.848", "H 2.004 2.435 1.948", "H -0.027 -0.776 -3.151", "H -0.348 -2.702 -1.720", "H 1.868 -1.798 -2.067", "H -1.112 3.309 1.201", "H -2.139 1.349 2.182", "H -3.144 2.397 0.236", "H 1.076 -2.539 2.266", "H -0.031 -0.711 3.444", "H -1.270 -2.716 2.873", "H 3.677 -0.090 -2.466", "H 4.284 0.879 -1.437", "H -1.757 -1.431 0.632", "H -2.976 -0.540 -2.782", "H -2.516 0.542 -1.786", "H 0.770 1.895 -1.817", "H 2.175 1.170 -1.567", "H -3.108 -1.151 -0.632", "H -3.621 -1.434 0.834"], "intermediate 1": ["Si 0.593 2.332 2.198", "O 0.381 0.879 1.439", "Si -0.227 0.131 0.113", "Si -1.980 -1.401 0.316", "O 0.425 0.465 -1.360", "Si 1.827 1.077 -2.000", "O 1.034 -1.259 0.423", "Si 2.068 -1.380 1.763", "O 1.299 -2.863 -1.466", "O -0.340 -1.692 -3.267", "O -1.419 1.659 -0.154", "O -3.331 1.809 1.568", "H 1.514 2.093 3.332", "H -0.704 2.842 2.699", "H 1.188 3.307 1.255", "H -3.264 -0.874 -0.209", "H -2.138 -1.706 1.763", "H -1.637 -2.656 -0.396", "H 1.839 0.729 -3.437", "H 2.996 0.479 -1.315", "H 1.847 2.548 -1.826", "H 2.786 -2.657 1.554", "H 1.258 -1.430 2.995", "H 3.019 -0.253 1.780", "H 2.200 -2.833 -1.825", "H 0.707 -2.517 -2.189", "H 1.169 -1.952 -0.376", "H -1.250 -2.027 -3.248", "H -0.381 -0.825 -2.827", "H -1.735 1.804 -1.062", "H -2.209 1.768 0.478", "H -3.305 2.632 2.084", "H -4.228 1.770 1.198"], "saddle 2": ["Si 0.115 2.494 -2.512", "O 0.256 1.731 -1.053", "Si -0.395 0.665 -0.006", "Si -0.643 1.270 2.228", "O -0.276 -0.925 -0.382", "Si 0.476 -1.932 -1.464", "O 1.701 0.482 0.669", "Si 2.958 1.438 0.116", "O -2.102 -2.395 1.424", "O 2.108 -1.825 1.816", "O -2.089 0.781 -0.605", "O -3.665 -1.031 -0.233", "H 0.174 1.491 -3.601", "H 1.247 3.439 -2.625", "H -1.171 3.227 -2.574", "H -2.062 1.552 2.569", "H 0.164 2.488 2.489", "H -0.154 0.163 3.086", "H 1.937 -1.698 -1.449", "H -0.055 -1.674 -2.823", "H 0.169 -3.316 -1.045", "H 2.630 2.851 0.397", "H 3.175 1.239 -1.334", "H 4.173 1.032 0.860", "H 1.908 -0.391 1.130", "H -2.081 -3.364 1.387", "H -1.277 -2.105 0.995", "H 2.320 -1.758 2.760", "H 2.851 -2.314 1.427", "H -2.829 -0.062 -0.453", "H -2.555 1.630 -0.521", "H -3.184 -1.658 0.384", "H -3.825 -1.524 -1.055"], "the products' complex": ["Si 1.257 -1.880 -0.381", "O 0.044 -1.367 0.614", "Si -0.730 -0.156 1.387", "Si -2.657 -1.021 2.382", "O 0.257 0.555 2.467", "Si 1.516 0.482 3.529", "O -1.856 0.148 -2.081", "Si -2.562 -1.317 -2.434", "O 0.885 2.290 -0.894", "O 3.148 1.779 0.171", "O 0.494 1.047 -3.155", "O -1.071 1.046 0.297", "H 1.012 -1.407 -1.762", "H 2.553 -1.343 0.102", "H 1.278 -3.359 -0.347", "H -3.553 -1.575 1.334", "H -2.291 -2.105 3.330", "H -3.380 0.046 3.122", "H 2.312 -0.743 3.278", "H 2.361 1.682 3.332", "H 0.983 0.462 4.911", "H -1.690 -2.442 -2.015", "H -3.826 -1.347 -1.667", "H -2.829 -1.424 -3.889", "H 1.790 2.059 -0.456", "H 0.829 1.840 -1.800", "H 1.131 0.341 -3.358", "H 3.276 0.837 0.369", "H 3.253 2.233 1.024", "H -1.034 0.419 -2.562", "H 0.449 1.601 -3.953", "H 0.145 1.873 -0.341", "H -1.496 0.745 -0.555"], "saddle 3": ["Si 2.257 0.830 1.426", "O 1.115 -0.207 0.846", "Si -0.172 -0.424 -0.139", "Si 0.000 -1.783 -2.022", "O -1.242 0.810 -0.176", "Si -2.365 1.602 0.732", "O -1.029 -1.495 0.966", "Si -0.492 -1.983 2.487", "O 3.496 0.402 -2.399", "O 0.591 3.615 -0.999", "O 0.920 0.964 -1.633", "O -3.219 -2.355 0.305", "H 2.595 0.387 2.798", "H 3.468 0.783 0.575", "H 1.721 2.211 1.461", "H -0.507 -3.153 -1.744", "H 1.420 -1.883 -2.443", "H -0.797 -1.207 -3.133", "H -2.612 2.918 0.100", "H -1.864 1.791 2.115", "H -3.623 0.817 0.766", "H -1.568 -2.854 3.007", "H 0.769 -2.743 2.365", "H -0.317 -0.809 3.368", "H 3.477 -0.535 -2.652", "H 4.095 0.434 -1.636", "H -2.216 -1.960 0.583", "H -0.320 3.901 -1.170", "H 0.697 3.705 -0.038", "H 1.864 0.813 -1.880", "H 0.816 1.925 -1.427", "H -3.145 -2.906 -0.498", "H -3.813 -1.609 0.089"]}, "run_times": ["search by a learned potential (OrbMol-v2) plus a model of solvation (33 atoms): 860 s on 32 vCPUs (AMD EPYC).", "convergence of saddles, with the descents to their ends, by B3LYP-D4 in C-PCM water, in PySCF, 8 runs (33 atoms): 464 to 2,170 s each on 16 vCPUs (AMD EPYC, Intel Xeon).", "relaxation of the lowest candidates by B3LYP-D4 in C-PCM water, in PySCF, 3 runs (33 atoms): 673 to 987 s each on 16 vCPUs (AMD EPYC, Intel Xeon).", "vibrations by B3LYP-D4 in C-PCM water, in PySCF, 6 runs (33 atoms): 892 to 1,178 s each on 32 vCPUs (AMD EPYC, Intel Xeon).", "def2-TZVPD single points in PySCF, in four functionals in SMD water, and in ωB97M-V also in C-PCM and a vacuum, 10 runs (33 atoms): 635 to 1,536 s each on 8 vCPUs (AMD EPYC, Intel Xeon).", "search by a learned potential (OrbMol-v2) plus a model of solvation, 3 runs (13 to 20 atoms): 186 to 310 s each on 16 vCPUs (AMD EPYC, Intel Xeon).", "relaxation of the lowest candidates by B3LYP-D4 in C-PCM water, in PySCF, 2 runs (17 to 20 atoms): 199 to 324 s each on 8 vCPUs (AMD EPYC).", "vibrations by B3LYP-D4 in C-PCM water, in PySCF, 2 runs (17 to 20 atoms): 204 to 345 s each on 16 vCPUs (AMD EPYC).", "relaxation of the lowest candidates by B3LYP-D4 in C-PCM water, in PySCF, 3 runs (3 to 13 atoms): 17 to 107 s each on 4 vCPUs (AMD EPYC).", "vibrations by B3LYP-D4 in C-PCM water, in PySCF, 3 runs (3 to 13 atoms): 7 to 149 s each on 4 vCPUs (AMD EPYC, Intel Xeon).", "search by a learned potential (OrbMol-v2) plus a model of solvation, 2 runs (3 to 6 atoms): 10 to 18 s each on 4 vCPUs (AMD EPYC).", "def2-TZVPD single points in PySCF, in four functionals in SMD water, and in ωB97M-V also in C-PCM and a vacuum, 5 runs (3 to 20 atoms): 18 to 338 s each on 4 vCPUs (AMD EPYC)."]}